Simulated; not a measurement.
{"formula": "BaTeF6", "space_group": "C2/m", "property": "orbital make-up of the electronic states", "method": {"name": "r²SCAN, with Löwdin's projections of the states", "program": "our DFT code", "known_error": "In our tests on 61 crystals, our DFT code and VASP agreed within 0.05 eV on a centre and 1 point on a share nine times in ten, but another choice of orbitals often changes a share by 10 to 60% of itself, and typically moves a centre by 0.1 eV, or by 0.3 for an early metal's d and 0.7 for a metal's p."}, "notes": ["Our DFT code projects the states on free atoms' orbitals, made orthogonal by Löwdin's method, and our own script averages over energy, so counts and shares are approximate.", "A shell's centre is the mean energy of the middle 80% of its filled states, over all its element's atoms, and its marks are the means around their 10% and 90% points. Its count includes its share of the bonds, so a formally empty shell has one too.", "What a shell has below the lowest energy that is counted, as in the 2s bands of N, O and F, is left out, so its count can be short.", "Energies are from the valence-band top, and states are counted down to −12 eV, or −17 for Ba 5p and Te 5s. A shell may have gaps between its marks, so its centre is a mean and needn't be a level. Weight in a distant band can pull a mark far out, and the centre too.", "The shares of the highest filled and the lowest empty state are means over any states that are degenerate with them. Those within 0.3 eV can differ, since a flatter band nearby can outweigh that state.", "The rest of the states lies in shells that aren't named, such as most elements' outer s, or in no orbital, as between the atoms. Most metals' empty p shells aren't projected on, so their neighbours' counts and shares take in part of that weight.", "The empty d shell of Ba is projected on for the shares, and not for the counts.", "The d shell of Ba is wide enough to take in part of the neighbours' states, so its weight in the filled states can be too high.", "These states are calculated without spin–orbit coupling, which would split Ba 5p and Te 5p.", "The remaining notes are on the crystal's structure and ground state.", "The gap of a halide in r²SCAN is typically 25 to 35% too narrow, by our tests.", "With spin–orbit coupling a gap in r²SCAN is usually too narrow, so it needn't be nearer the real one than the gap without."], "caution": "The crystal's structure or ground state is in some doubt; see the notes after the results.", "structure": {"cell": {"a": 11.41, "b": 6.616, "c": 6.585, "beta": 125.24}, "sites": [["Ba", "2a", 0, 0, 0], ["Te", "2d", 0, 0.5, 0.5], ["F", "4i", 0.2779, 0, 0.2476], ["F", "8j", 0.0151, 0.2776, 0.293]], "relaxed_in": "r²SCAN", "starting_structure": "a calculated one from the Alexandria database"}, "values": {"filled_shells": {"Ba 5p": {"electrons_per_atom": 5.9, "centre_eV": -10.76, "lower_mark_eV": -11.3, "upper_mark_eV": -9.1}, "Te 5s": {"electrons_per_atom": 1.8, "centre_eV": -7.72, "lower_mark_eV": -11.6, "upper_mark_eV": -0.2}, "Te 5p": {"electrons_per_atom": 1.3, "centre_eV": -5.96, "lower_mark_eV": -6.2, "upper_mark_eV": -5.6}, "F 2p": {"electrons_per_atom": 5.7, "centre_eV": -3.73, "lower_mark_eV": -5.9, "upper_mark_eV": -2.7}}, "shares_within_0.3_eV_of_the_valence_band_top_percent": {"F 2p": 64, "Te 5s": 29, "Ba 5d": 2, "the rest": 5}, "shares_within_0.3_eV_of_the_conduction_band_bottom_percent": {"Te 5p": 61, "F 2p": 18, "Ba 5d": 5, "the rest": 16}, "shares_of_the_highest_filled_state_percent": {"F 2p": 66, "Te 5s": 30, "the rest": 3}, "shares_of_the_lowest_empty_state_percent": {"Te 5p": 58, "F 2p": 17, "Ba 5d": 2, "the rest": 23}}, "ground_state": {"method": "r²SCAN", "program": "our DFT code", "energy_above_hull_meV_per_atom": 149, "magnetic_order": "none"}, "notes_on_the_results": {"notes": ["The highest energy at which Ba 5p holds most of the states is −9.97 eV, and the next band begins 3.70 eV above that.", "The remaining notes are on the crystal's structure and ground state.", "Started from a learned potential's guess instead, DFT relaxes the crystal into another form, with space group R-3m and 16.03 Å³ per atom, which is 43 meV per atom lower.", "The crystal lies 149 meV per atom above another structure of this formula, one built by analogy with a form of PbTeF₆, in space group P2_1/c.", "Another structure of this formula, a measured one (COD 1521201) in space group Fdd2, lies 147 meV per atom below the crystal."]}, "run_times": {"this_property": ["Our DFT code, r²SCAN single point with density of states, 2 runs (8 atoms, 5×5×5 k-mesh, 11×11×11 k-mesh for the density of states): 20 to 23 s each on 16 vCPUs (AMD EPYC).", "Of these, the runs added for the analysis of the shells (methods run: r²SCAN) used 5.3 vCPU-minutes.", "Of these, the runs added for the analysis of the band edges (methods run: r²SCAN) used 6.1 vCPU-minutes.", "A calculation may also rest on runs that weren't added for it."]}}